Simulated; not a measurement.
{"material": "amorphous Ta₂O₅", "defect": "Si in place of Ta", "method": "These results are calculated by density functional theory, in the hybrid HSE06 unless a key names another functional. The film is modelled by 6 periodic cells, with no surface, which were chosen from 8 for a low energy and a wide gap. First the learned potential PET-MAD-S 1.6 quenched them from the melt at about 70 K/ps, with springs to keep hot anions from pairing. r²SCAN then aged each by keeping whichever of over 100 local disturbances lowered it, and r²SCAN+rVV10 relaxed it to zero stress. Plain r²SCAN then relaxed its atoms once more. Each site is a random Ta atom of a cell. The film only relaxes about the defect, and isn't melted or annealed with it, so an impurity that was there during growth may be bonded otherwise. Our plane-wave PAW DFT code relaxed each charge at fixed volume and spin, first in r²SCAN (500 eV) from distorted starts and from the neighbouring charges' structures, and then in HSE06 (450 eV) from the best of those, at Γ. Spin–orbit coupling and zero-point motion are left out. Charged cells have Kumagai and Oba's correction, and vertical levels that of Gake et al., both in our own code, with the film's dielectric constants from perturbation theory in r²SCAN, at Γ in one to three of its cells.", "known_error": "In our tests, mostly on vacancies, H and main-group guests in oxides and nitrides, a site's thermodynamic level in HSE06 moved by 0.05 eV in VASP at the same structures (root mean square), by 0.2 in a cell four times as large, and by 0.2 with 60% more starts, which moved a mean of six sites by 0.1. Most hardly moved, and a few by 1 eV or more. Those starts moved HSE06's vertical levels by 0.4 eV, and formation energies in both HSE06 and r²SCAN by 0.2, apart from two sites in Si₃N₄. Where we compared them, HSE06's gaps of such cells lay from about 1.5 eV under measured ones (SiO₂ and AlN) to about 1 over (Nb₂O₅), so whether a level near an edge is in a real film's gap isn't settled.", "check_against_measurements": "In HSE06, eleven vertical levels in amorphous oxides were 0.9 eV from measured absorption, photoemission and detrapping energies (root mean square), which misses our bar of 0.6, though an absorption also has the attraction that these leave out. The error in a change was 1.2 eV, against 2.1 for predicting none. HSE06's thermodynamic levels in two silicate glasses failed against redox potentials in melts: under 80% of pairs were in order, and changes were worse than predicting none. A melt compensates each charge and these cells don't, and the errors follow the defect's charge, by about 1 eV for each unit.", "definitions": "A level is the Fermi level at which two relaxed charges are equal in energy, whatever barrier lies between them. A vertical level keeps the atoms of its first charge, and has no attraction between electron and hole. Each method's edges are its own highest filled and lowest empty levels of the same cell with nothing added. They can be tail states, and they and the film's own traps can lie on the miscoordinated atoms that a fast quench leaves. U is the level at which a charge gains an electron less that at which it loses one. It is given only at sites where every carrier is on or beside the defect, and the spin on the Si changes in both steps with no bond between anions made or broken, so its mean needn't be the difference of the mean levels. A carrier counts as spread if under about half of it lies in a sphere of 15 atoms' volume. So small a cell can't hold a shallow, hydrogen-like state. A state with no unpaired electron is spin-restricted. Each method has its own state of each charge, which is the lowest that it found, except that one with a spread carrier has to be 0.7 eV lower to count, and one with a carrier trapped elsewhere 0.5 eV. Charges that weren't tried can be lower, as the film itself can trap further carriers. A bond is any contact within 0.45 Å of the covalent radii's sum that no third atom bridges at over 80°. Formation energies have the Fermi level at the method's own valence edge, and exchange atoms with Si and bcc Ta. They leave out what the glass itself gained, where undoing the defect shows a gain. If the Si held all the change, its formal valence would be the charge plus 5. An atom's spin or share is that in its Voronoi cell.", "charges_tried": ["0", "−1", "−2", "−3"], "site": "5 of 6", "place_angstrom": [2.3, 9.15, 1.49], "bonds_of_the_Ta_that_was_there_in_r2scan": "O at 1.91, O at 1.93, O at 1.96, O at 1.99, O at 2.05, O at 2.10 Å", "the_host_cells_atoms_by_number_of_bonds_in_r2scan": {"O": {"2": 46, "3": 28, "4": 1}, "Ta": {"5": 4, "6": 22, "7": 4}}, "structure_before_relaxing_made_from_the_r2scan_host": {"lattice_angstrom": [[11.188, -0.169, 0.145], [-0.169, 11.082, -0.002], [0.145, -0.003, 11.201]], "positions_angstrom": {"O1": [6.1, 0.51, 3.44], "O2": [3.11, 2.19, 7.35], "O3": [4.38, 4.87, 0.02], "O4": [6.13, 5.09, 5.58], "O5": [0.82, 10.47, 2.0], "O6": [4.6, 9.61, 4.82], "O7": [9.09, 10.78, 1.97], "O8": [0.57, 0.98, 8.39], "O9": [0.73, 4.13, 7.54], "O10": [9.71, 7.68, 3.4], "O11": [3.5, 2.63, 1.59], "O12": [9.59, 8.35, 9.29], "O13": [4.01, 9.97, 1.25], "O14": [8.76, 10.92, 9.41], "O15": [4.6, 9.09, 10.07], "O16": [3.33, 5.51, 2.93], "O17": [3.1, 0.1, 9.02], "O18": [5.71, 1.5, 1.23], "O19": [4.59, 2.23, 10.13], "O20": [6.05, 4.83, 8.09], "O21": [6.39, 0.8, 9.21], "O22": [9.71, 0.14, 6.88], "O23": [9.81, 6.3, 5.38], "O24": [10.11, 3.0, 6.06], "O25": [3.86, 6.84, 5.2], "O26": [0.37, 4.98, 4.87], "O27": [10.15, 3.55, 3.37], "O28": [6.95, 10.17, 12.5], "O29": [2.79, 3.98, 9.33], "O30": [-0.03, 6.55, 7.56], "O31": [8.14, 2.35, 8.05], "O32": [9.14, 8.61, 0.85], "O33": [0.93, 9.66, 8.52], "O34": [7.57, 3.11, 5.21], "O35": [7.09, 9.66, 7.77], "O36": [0.01, 6.6, 10.35], "O37": [0.49, 1.55, 3.14], "O38": [0.89, 6.17, 2.88], "O39": [8.79, 1.08, 3.94], "O40": [1.52, 7.44, 5.15], "O41": [5.89, 5.18, 2.36], "O42": [2.36, 9.25, 3.44], "O43": [8.45, 7.59, 7.0], "O44": [1.82, 1.86, 10.88], "O45": [2.09, 7.64, 9.39], "O46": [1.74, 10.23, 5.74], "O47": [2.69, 7.3, 1.06], "O48": [7.92, 6.28, 9.79], "O49": [4.79, 10.83, 7.16], "O50": [7.19, 0.45, 6.14], "O51": [6.9, 3.79, 10.48], "O52": [0.43, 8.21, 1.3], "O53": [1.65, 4.66, 0.56], "O54": [2.71, 4.32, 5.5], "O55": [5.72, 6.98, 11.16], "O56": [10.16, 5.57, 1.59], "O57": [7.99, 1.14, 0.3], "O58": [3.09, 0.8, 3.71], "O59": [7.5, 2.82, 2.52], "O60": [0.53, 1.07, 5.44], "O61": [8.24, 5.35, 3.58], "O62": [7.25, 9.03, 10.39], "O63": [5.06, 3.07, 3.88], "O64": [3.33, 8.65, 7.23], "O65": [7.87, 9.23, 5.02], "O66": [10.68, -0.37, -0.19], "O67": [5.18, 7.85, 2.11], "O68": [5.91, 7.12, 8.54], "O69": [3.61, 5.64, 7.52], "O70": [5.64, 2.48, 7.24], "O71": [10.62, 9.77, 4.23], "O72": [2.04, 9.85, 10.88], "O73": [10.64, 8.9, 6.71], "O74": [8.71, 4.79, 7.34], "O75": [5.92, 7.94, 6.22], "Ta76": [8.67, 10.23, 11.2], "Ta77": [4.54, 1.67, 2.87], "Ta78": [6.48, 2.0, 10.72], "Ta79": [6.83, 4.14, 3.71], "Ta80": [2.9, 3.38, -0.1], "Ta81": [3.0, 8.69, 5.35], "Ta82": [2.57, 3.99, 7.44], "Ta83": [1.21, 0.3, 10.06], "Ta84": [7.77, 7.99, 8.67], "Ta85": [10.18, 5.46, 3.55], "Ta86": [0.65, 6.26, 0.85], "Ta87": [8.11, 0.46, 7.83], "Ta88": [3.06, 9.19, 9.05], "Ta89": [5.53, 8.94, 0.55], "Ta90": [11.35, 10.69, 7.07], "Ta91": [5.21, 6.3, 6.72], "Ta92": [6.24, 5.57, 9.9], "Ta93": [4.51, 6.12, 1.58], "Ta94": [7.18, 3.6, 6.96], "Ta95": [10.26, 9.18, 2.29], "Ta96": [4.57, 1.22, 8.19], "Ta97": [10.3, 2.02, 4.45], "Ta98": [7.61, 0.88, 2.38], "Ta99": [10.47, 4.8, 6.7], "Ta100": [0.14, 7.77, 8.89], "Ta101": [9.44, 8.26, 5.37], "Ta102": [1.36, 0.01, 3.9], "Ta103": [2.2, 5.79, 4.43], "Ta104": [6.16, 9.85, 5.91], "Si105": [2.3, 9.15, 1.49]}}, "gap_in_hse06_ev": 4.89, "gap_in_r2scan_ev": 3.77, "levels": [{"charges": "0/−1", "above_valence_edge_in_hse06_ev": 1.19, "below_conduction_edge_in_hse06_ev": 3.7, "above_valence_edge_in_r2scan_ev": 0.52, "notes_on_hse06": ["Here the spin changes on the atoms beside the Si, and hardly on the Si itself."]}, {"charges": "−1/−2", "above_valence_edge_in_hse06_ev": 4.61, "below_conduction_edge_in_hse06_ev": 0.28, "above_valence_edge_in_r2scan_ev": 3.77, "notes_on_hse06": ["Here a carrier lies mainly on the film's atoms beyond the defect's first neighbours at charge −2, in a trap that the film has anyway or that the defect made."]}, {"charges": "−2/−3", "above_valence_edge_in_hse06_ev": 4.79, "below_conduction_edge_in_hse06_ev": 0.1, "above_valence_edge_in_r2scan_ev": 4.17, "notes_on_hse06": ["Here a carrier lies mainly on the film's atoms beyond the defect's first neighbours at charge −2, in a trap that the film has anyway or that the defect made."]}], "vertical_levels": [{"from_charge": "0", "to_charge": "−1", "above_valence_edge_in_hse06_ev": 2.81, "below_conduction_edge_in_hse06_ev": 2.08}, {"from_charge": "−1", "to_charge": "0", "above_valence_edge_in_hse06_ev": 0.04, "below_conduction_edge_in_hse06_ev": 4.85}, {"from_charge": "−3", "to_charge": "−2", "above_valence_edge_in_hse06_ev": 2.04, "below_conduction_edge_in_hse06_ev": 2.85}], "states_in_hse06": [{"charge": "0", "unpaired_electrons": 1, "carriers": "on or beside the defect", "lowest_of_the_charges_tried_at_fermi_levels": "below 1.19 eV", "formation_energy_in_r2scan_ev": 4.14, "bonds_of_the_added_Si": "O at 1.75, O at 1.79, O at 1.80, O at 1.82, O at 1.85, O at 1.85 Å", "atoms_with_most_spin": [{"atom": "O13", "spin": 0.79, "from_the_added_atom_angstrom": 1.8, "bonds": "Si at 1.79, Ta at 2.19 Å"}, {"atom": "O72", "spin": 0.13, "from_the_added_atom_angstrom": 1.8, "bonds": "Si at 1.82, Ta at 2.04, Ta at 2.31 Å"}], "unpaired_electrons_tried_in_either_method": [1], "starts": {"HSE06": 3, "r²SCAN": 9}, "largest_force_ev_per_angstrom": 0.017, "relaxed_positions_of_atoms_that_moved_over_0.15_angstrom": {"O13": [3.67, 9.84, 1.26], "O41": [5.85, 5.33, 2.41], "O42": [2.37, 9.16, 3.3], "O67": [5.09, 7.97, 2.06], "O72": [2.07, 9.72, 10.98], "Si105": [2.08, 9.07, 1.47]}}, {"charge": "−1", "unpaired_electrons": 0, "lowest_of_the_charges_tried_at_fermi_levels": "above 1.19 eV and below 4.61 eV", "formation_energy_in_r2scan_ev": 4.66, "correction_included_in_hse06_ev": 0.26, "bonds_of_the_added_Si": "O at 1.73, O at 1.80, O at 1.83, O at 1.84, O at 1.85, O at 1.95 Å", "other_minima": [{"uncorrected_energy_over_this_in_hse06_ev": 0.07, "unpaired_electrons": 0}], "unpaired_electrons_tried_in_either_method": [0], "starts": {"HSE06": 2, "r²SCAN": 8}, "largest_force_ev_per_angstrom": 0.034, "relaxed_positions_of_atoms_that_moved_over_0.15_angstrom": {"O5": [1.01, 10.47, 1.92], "O13": [3.76, 9.79, 1.27], "O36": [0.09, 6.7, 10.46], "O45": [2.12, 7.52, 9.24], "O52": [0.58, 8.3, 1.41], "O72": [2.01, 9.68, 10.89], "Ta86": [0.82, 6.33, 0.92], "Ta89": [5.35, 8.97, 0.59]}}, {"charge": "−2", "unpaired_electrons": 1, "carriers": "some trapped elsewhere in the film", "lowest_of_the_charges_tried_at_fermi_levels": "above 4.61 eV and below 4.79 eV", "formation_energy_in_r2scan_ev": 8.43, "correction_included_in_hse06_ev": 0.6, "bonds_of_the_added_Si": "O at 1.74, O at 1.80, O at 1.81, O at 1.83, O at 1.85, O at 1.98 Å", "atoms_with_most_spin": [{"atom": "Ta99", "spin": 0.34, "from_the_added_atom_angstrom": 7.2, "bonds": "O at 1.89, O at 1.98, O at 2.00, O at 2.02, O at 2.04, O at 2.08 Å"}, {"atom": "Ta85", "spin": 0.25, "from_the_added_atom_angstrom": 5.1, "bonds": "O at 1.94, O at 1.97, O at 1.99, O at 2.03, O at 2.05, O at 2.09, O at 2.36 Å"}], "other_minima": [{"uncorrected_energy_over_this_in_hse06_ev": 0.14, "unpaired_electrons": 1}], "unpaired_electrons_tried_in_either_method": [1], "starts": {"HSE06": 3, "r²SCAN": 11}, "largest_force_ev_per_angstrom": 0.04, "relaxed_positions_of_atoms_that_moved_over_0.15_angstrom": {"O5": [1.01, 10.44, 1.93], "O13": [3.76, 9.79, 1.28], "O23": [9.93, 6.43, 5.41], "O30": [-0.16, 6.5, 7.64], "O36": [0.05, 6.69, 10.48], "O45": [2.1, 7.5, 9.26], "O52": [0.57, 8.26, 1.4], "O72": [2.01, 9.65, 10.9], "Ta83": [1.25, 0.17, 10.15], "Ta89": [5.35, 8.97, 0.6], "Si105": [2.18, 9.1, 1.42]}}, {"charge": "−3", "unpaired_electrons": 0, "carriers": "on or beside the defect", "lowest_of_the_charges_tried_at_fermi_levels": "above 4.79 eV", "formation_energy_in_r2scan_ev": 12.6, "correction_included_in_hse06_ev": 0.86, "bonds_of_the_added_Si": "O at 1.71, O at 1.72, O at 1.74, Ta at 2.81 Å", "other_minima": [{"uncorrected_energy_over_this_in_hse06_ev": -0.25, "unpaired_electrons": 2, "carriers": "some trapped elsewhere in the film"}, {"uncorrected_energy_over_this_in_hse06_ev": -0.11, "unpaired_electrons": 0, "carriers": "some trapped elsewhere in the film"}], "unpaired_electrons_tried_in_either_method": [0, 2], "starts": {"HSE06": 3, "r²SCAN": 18}, "largest_force_ev_per_angstrom": 0.011, "relaxed_positions_of_atoms_that_moved_over_0.15_angstrom": {"O3": [4.15, 4.43, 0.5], "O7": [8.9, 10.65, 2.02], "O11": [3.2, 2.31, 1.68], "O12": [9.72, 8.41, 9.19], "O13": [4.05, 10.87, 1.86], "O15": [4.46, 9.21, 10.33], "O16": [3.4, 5.5, 3.08], "O18": [5.74, 1.76, 1.3], "O27": [10.27, 3.54, 3.27], "O28": [6.7, 10.25, 12.36], "O41": [5.94, 5.36, 2.46], "O42": [2.32, 9.37, 3.66], "O44": [1.7, 1.7, 10.86], "O47": [2.65, 6.65, 0.8], "O48": [8.2, 6.33, 9.69], "O52": [0.59, 8.2, 1.33], "O53": [1.32, 4.32, 0.63], "O55": [5.67, 6.51, 11.13], "O58": [3.05, 0.95, 4.08], "O61": [8.28, 5.27, 3.72], "O62": [7.36, 8.95, 10.29], "O63": [5.09, 3.04, 3.71], "O66": [10.55, -0.34, -0.11], "O67": [4.83, 7.92, 2.04], "O68": [6.07, 7.13, 8.54], "O72": [1.85, 9.78, 10.82], "Ta76": [8.48, 10.16, 11.22], "Ta77": [4.39, 1.52, 2.88], "Ta80": [2.75, 3.23, 0.02], "Ta83": [1.04, 0.22, 10.04], "Ta86": [0.81, 6.13, 0.89], "Ta89": [4.75, 9.42, 1.0], "Ta92": [6.55, 5.61, 9.8], "Si105": [1.95, 9.25, 1.23]}}]}